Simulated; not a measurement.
{"formula": "BiScS3", "space_group": "P2_1/m", "property": "point defect", "of": {"defect": "S on Bi's site"}, "method": {"name": "r²SCAN+rVV10 supercell at one k-point, searched from several starting structures in PBEsol, corrected for its size, and set against HSE06's band edges", "program": "VASP 6.6.1, with our DFT code for the band edges and the permittivity, and pydefect 0.10.1 for the correction"}, "notes": ["Charges from +1 to −1 were calculated, in a supercell of 50 atoms whose images lie 10.0 Å apart. There, at one mean-value k-point, away from Γ, VASP relaxed twelve defect structures with PBEsol, and then, with r²SCAN+rVV10, the best at each charge that the defect held. A relaxation stops, often at its first step in the second functional, once it is predicted to gain under 4 meV more in the first or 8 meV in the second, and that gain is counted. One that runs out of steps may have up to 50 meV left. The size correction (after Kumagai and Oba) uses a static permittivity of 13 to 47 by axis.", "The remaining notes are on the crystal's structure and ground state.", "Without spin–orbit coupling, the gap in r²SCAN+rVV10 of a compound of Pb, Bi or Po can be far wider than the real one, as it is in PbTe and Bi₂Te₃.", "With spin–orbit coupling a gap in r²SCAN+rVV10 is usually too narrow, so it needn't be nearer the real one than the gap without."], "caution": "Some of these results are doubtful; see the notes after them.", "structure": {"cell": {"a": 6.365, "b": 3.831, "c": 10.6, "beta": 103.85}, "sites": [["Bi", "2e", 0.1316, 0.25, 0.1599], ["Sc", "2e", 0.2622, 0.25, 0.5174], ["S", "2e", 0.5184, 0.25, 0.3557], ["S", "2e", 0.7262, 0.25, 0.9698], ["S", "2e", 0.9536, 0.25, 0.6301]], "relaxed_in": "r²SCAN+rVV10", "starting_structure": "a calculated one from the Alexandria database"}, "values": {"host_band_gap_eV": 1.81, "stable_charges": [1, 0, -1], "transition_levels": [{"charges": "+1/0", "above_valence_band_eV": 0.65, "below_conduction_band_eV": 1.17}, {"charges": "0/-1", "above_valence_band_eV": 0.69, "below_conduction_band_eV": 1.13}], "formation_energy_with_fermi_level_at_valence_band_top_eV": {"+1": 0.44, "0": 1.09, "-1": 1.77}, "formation_energy_with_fermi_level_in_mid_gap_eV": 0.86, "growth_for_these_energies": {"favours_the_defect": "most", "chemical_potentials_from_elements_at_0_K_eV": {"S": 0.0, "Bi": -1.13}, "in_equilibrium_with": ["the phases into which the crystal would decompose, in its place", "elemental S", "solid Bi₂S₃ from the Materials Project"]}, "opposite_growth": {"chemical_potentials_from_elements_at_0_K_eV": {"S": -0.76, "Bi": 0.0}, "in_equilibrium_with": ["the phases into which the crystal would decompose, in its place", "elemental Bi", "solid Bi₂S₃ from the Materials Project"], "adds_to_formation_energy_eV": 1.89}, "unpaired_electrons": {"+1": 0, "0": 1, "-1": 0}, "capture_of_a_carrier": {"charge_before": 0, "captures": "electron", "zero_phonon_line_eV": 1.13, "relaxation_energy_eV": 0.46, "mean_phonon_energy_meV": null, "huang_rhys_factor": null, "classical_barrier_to_nonradiative_capture_eV": null, "emission_peak_if_radiative_eV": 0.67, "emission_width_at_300_K_eV": 0.37}}, "ground_state": {"method": "r²SCAN+rVV10", "program": "our DFT code", "energy_above_hull_meV_per_atom": 50, "magnetic_order": "none"}, "notes_on_the_results": {"notes": ["Aligned by the mean electrostatic potential, HSE06's valence-band top lies 0.22 eV below r²SCAN+rVV10's, and its conduction-band bottom 0.24 eV above r²SCAN+rVV10's, whose gap is 1.35 eV with the supercell's settings. These values leave out spin–orbit coupling, which narrows the ground state's gap by 0.29 eV. Unless it is said below, a deep level stays put while those edges move, so its depth changes by that edge's shift.", "At a charge of +1, it has 3 S at 2.07 to 2.14 Å, where Bi had 6 S at 2.64 to 3.08 Å (of which 3 S are now 3.28 to 3.55 Å away), and lies 0.6 Å off the site. At a charge of 0, with one unpaired electron and 43% of the atoms' spin on one S, it has 3 S at 2.03 to 2.95 Å, where Bi had 6 S at 2.64 to 3.08 Å (of which 3 S are now 3.14 to 3.50 Å away), and lies 0.5 Å off the site. At a charge of −1, it has 3 S at 2.07 to 3.08 Å, where Bi had 6 S at 2.64 to 3.08 Å (of which 3 S are now 3.54 to 3.97 Å away), and lies 1.3 Å off the site, and one S atom has moved 0.8 Å towards the defect's site.", "These energies put the crystal 50 meV per atom above its competing phases of other formulas, so it is taken as level with them, which narrows the chemical potentials' range or fixes them.", "At a charge of 0 the defect can capture an electron from the conduction-band bottom, which frees 1.13 eV. The atoms then rearrange, by 14.1 amu^½ Å in mass-weighted distance, and give 0.46 eV to phonons, so the emission peaks at 0.67 eV. Of that relaxation, 0.13 eV is the correction for the cell's size, mostly for the ions' polarisation beyond it. The motion and its forces are only those within the cell. An atom moves by 1.5 Å or more, so that distance is too long if a like site lies nearer. By the forces that set off that motion, the phonons' mean energy is 21 meV, and so the Huang–Rhys factor is 21. That makes the band 0.23 eV wide at half its height in the cold, and 0.37 eV at 300 K. The two states' parabolas cross 0.25 eV up, which is the classical barrier to capture without light. Any error in HSE06's gap passes into these energies. One pair of parabolas doesn't describe so long a move, so the phonons' energy, the Huang–Rhys factor and the barrier can't be trusted. In our tests in GaN, this method's emission peaks were 0.15 to 0.9 eV too low.", "With the Fermi level less than 0.04 eV below the conduction-band bottom its energy is below zero, so it would form until it had pushed the Fermi level back.", "The charge 0 is stable by only 0.02 eV, which is within this method's error, so it may not be stable at all. Only the nearest neighbours are listed, so longer bonds may be left out."], "on_the_method": {"known_error": "This sort of defect wasn't checked systematically, but donors' levels deeper than 0.1 eV were 0.4 eV from measured ones on average, and anion vacancies' 0.6 eV; formation energies were 0.5 eV off for Schottky and Frenkel pairs, nearly all in halides, and a like calculation of neutral oxygen vacancies was 0.8 eV off."}}, "run_times": {"this_property": ["Our DFT code, r²SCAN single point, 2 runs (10 atoms): 9 s (36 k-points) and 20 s (150 k-points) on 4 vCPUs (AMD EPYC).", "Our DFT code, r²SCAN single point with band energies (10 atoms, 36 k-points, bands at 101 k-points): 8 s on 16 vCPUs (AMD EPYC).", "Our DFT code, r²SCAN single point with band energies, 2 runs (10 atoms, 36 k-points): 10 s (bands at 24 k-points) and 13 s (bands at 10 k-points) on 4 vCPUs (AMD EPYC).", "Our DFT code, HSE06 single point with band energies (10 atoms, 60 k-points, bands at 1 k-point): 2.0 min on 16 vCPUs (AMD EPYC).", "Our DFT code, r²SCAN single point with band energies (10 atoms, 80 k-points, bands at 4 k-points): 11 s on 4 vCPUs (AMD EPYC).", "Our DFT code, r²SCAN DFPT Γ-point phonons, permittivity and Born charges with their ground state (10 atoms, 60 k-points, further k-points of its own for the field's response): 32 s on 16 vCPUs (AMD EPYC).", "pydefect, finite-size charge corrections, 13 runs: 2 to 3 s each on 4 vCPUs (AMD EPYC), summing to 37 s.", "Its runs, timed or not, include those on the perfect crystal, and any on an element, but not those behind its hull of competing phases."]}}